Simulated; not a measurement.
{"formula": "RbBe2(BO3)F2", "space_group": "R32", "property": "electronic permittivity and Born charges", "method": {"name": "HSE06 perturbation theory, with the ions held, on the structure from r²SCAN", "program": "dft", "known_error": "In our tests of HSE06 on 19 crystals without moments, the electronic permittivity was typically 2% from the measured one, and at worst 35% too low."}, "notes": ["The indices and the reflectance, at normal incidence, hold well below the gap and above the vibrations, and the polarisability is by Clausius and Mossotti's relation. A single permittivity is a mean over directions, and the single index and the reflectance follow from the mean electronic permittivity. The principal indices are listed lowest first, and the birefringence is their spread.", "Tensors have x along a and y in the plane of a and b, and a Born tensor is that of the atom at its site's listed position, with a row for each direction of the field.", "The structure's stability wasn't tested in HSE06.", "The remaining notes are on the crystal's structure and ground state.", "The gap in r²SCAN is typically 20 to 30% too narrow, by our tests."], "structure": {"cell": {"a": 4.442, "c": 19.744}, "sites": [["Rb", "3a", 0, 0, 0], ["Be", "6c", 0, 0, 0.1952], ["B", "3b", 0, 0, 0.5], ["O", "9e", 0.3087, 0, 0.5], ["F", "6c", 0, 0, 0.2725]], "relaxed_in": "r²SCAN", "starting_structure": "a measured one from the Crystallography Open Database"}, "values": {"electronic_permittivity": 2.13, "refractive_index": 1.46, "principal_refractive_indices": [1.41, 1.483, 1.483], "birefringence": 0.073, "reflectance_below_the_gap": 0.035, "electronic_polarisability_Å3_per_formula_unit": 7.34, "electronic_permittivity_tensor": [[2.2, 0, 0], [0, 2.2, 0], [0, 0, 1.99]], "born_charges_e": [{"site": "Rb", "mean": 1.23, "tensor": [[1.23, 0, 0], [0, 1.23, 0], [0, 0, 1.24]]}, {"site": "Be", "mean": 1.82, "tensor": [[1.92, 0.14, 0], [-0.14, 1.92, 0], [0, 0, 1.63]]}, {"site": "B", "mean": 2.04, "tensor": [[2.73, 0, 0], [0, 2.73, 0], [0, 0, 0.66]]}, {"site": "O", "mean": -1.6, "tensor": [[-2.34, 0, 0], [0, -1.62, -0.2], [0, -0.19, -0.84]]}, {"site": "F", "mean": -1.06, "tensor": [[-0.93, -0.03, 0], [0.03, -0.93, 0], [0, 0, -1.32]]}]}, "measured": ["The measured birefringence is 0.078, for light of 400 nm (quoted by Kang and Lin, Light: Science & Applications, 2022).", "Measured: size of the birefringence 0.0751 (single crystal, at 546 nm).", "Measured: size of the birefringence 0.078 (at 400 nm)."], "ground_state": {"method": "r²SCAN", "program": "dft", "energy_above_hull_meV_per_atom": 0, "magnetic_order": "none"}, "run_times": {"this_property": ["HSE06 single point (9 atoms, 25 k-points): 5 s on 16 vCPUs (AMD EPYC).", "HSE06 DFPT permittivity and Born charges with their ground state (9 atoms, 25 k-points, further k-points of its own for the field's response): 21 s on 16 vCPUs (AMD EPYC).", "Together these used 6.9 vCPU-minutes."]}}